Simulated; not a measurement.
{"material": "amorphous Al₂SiO₅", "defect": "Y in place of Al", "method": "These results are calculated by density functional theory, in the hybrid HSE06 unless a key names another functional. The film is modelled by 6 periodic cells, with no surface, which were chosen from 8 for a low energy, a wide gap and few dangling bonds. First the learned potential PET-MAD-S 1.6 quenched them from the melt at about 70 K/ps, with springs to keep hot anions from pairing. r²SCAN then aged each by keeping whichever of over 100 local disturbances lowered it, and r²SCAN+rVV10 relaxed it to zero stress. Plain r²SCAN then relaxed its atoms once more. Each site is a random Al atom of a cell. The film only relaxes about the defect, and isn't melted or annealed with it, so an impurity that was there during growth may be bonded otherwise. Our plane-wave PAW DFT code relaxed each charge at fixed volume and spin, first in r²SCAN (500 eV) from distorted starts and from the neighbouring charges' structures, and then in HSE06 (450 eV) from the best of those, at the k-point (¼, ¼, ¼), with Γ too for the band edges. Spin–orbit coupling and zero-point motion are left out. Charged cells have Kumagai and Oba's correction, and vertical levels that of Gake et al., both in our own code, with the film's dielectric constants from perturbation theory in r²SCAN, at Γ in one to three of its cells.", "known_error": "In our tests, mostly on vacancies, H and main-group guests in oxides and nitrides, a site's thermodynamic level in HSE06 moved by 0.05 eV in VASP at the same structures (root mean square), by 0.2 in a cell four times as large, and by 0.2 with 60% more starts, which moved a mean of six sites by 0.1. Most hardly moved, and a few by 1 eV or more. Those starts moved HSE06's vertical levels by 0.4 eV, and formation energies in both HSE06 and r²SCAN by 0.2, apart from two sites in Si₃N₄. Where we compared them, HSE06's gaps of such cells lay from about 1.5 eV under measured ones (SiO₂ and AlN) to about 1 over (Nb₂O₅), so whether a level near an edge is in a real film's gap isn't settled.", "check_against_measurements": "In HSE06, eleven vertical levels in amorphous oxides were 0.9 eV from measured absorption, photoemission and detrapping energies (root mean square), which misses our bar of 0.6, though an absorption also has the attraction that these leave out. The error in a change was 1.2 eV, against 2.1 for predicting none. HSE06's thermodynamic levels in two silicate glasses failed against redox potentials in melts: under 80% of pairs were in order, and changes were worse than predicting none. A melt compensates each charge and these cells don't, and the errors follow the defect's charge, by about 1 eV for each unit.", "warnings": ["Some of these results are doubtful; see the notes after them."], "definitions": "A level is the Fermi level at which two relaxed charges are equal in energy, whatever barrier lies between them. A vertical level keeps the atoms of its first charge, and has no attraction between electron and hole. Each method's edges are its own highest filled and lowest empty levels of the same cell with nothing added. They can be tail states, and they and the film's own traps can lie on the miscoordinated atoms that a fast quench leaves. U is the level at which a charge gains an electron less that at which it loses one. It is given only at sites where every carrier is on or beside the defect, and the spin on the Y changes in both steps with no bond between anions made or broken, so its mean needn't be the difference of the mean levels. A carrier counts as spread if under about half of it lies in a sphere of 15 atoms' volume. So small a cell can't hold a shallow, hydrogen-like state. A state with no unpaired electron is spin-restricted. Each method has its own state of each charge, which is the lowest that it found, except that one with a spread carrier has to be 0.7 eV lower to count, and one with a carrier trapped elsewhere 0.5 eV. Charges that weren't tried can be lower, as the film itself can trap further carriers. A bond is any contact within 0.45 Å of the covalent radii's sum that no third atom bridges at over 80°. Formation energies have the Fermi level at the method's own valence edge, and exchange atoms with hcp Y and fcc Al. They leave out what the glass itself gained, where undoing the defect shows a gain. If the Y held all the change, its formal valence would be the charge plus 3. An atom's spin or share is that in its Voronoi cell.", "charges_tried": ["+1", "0", "−1"], "site": "5 of 6", "place_angstrom": [0.05, 7.91, 0.75], "bonds_of_the_Al_that_was_there_in_r2scan": "O at 1.75, O at 1.76, O at 1.79, O at 1.83 Å", "the_host_cells_atoms_by_number_of_bonds_in_r2scan": {"Al": {"4": 16, "5": 10, "6": 2}, "O": {"2": 27, "3": 42, "4": 1}, "Si": {"4": 12, "5": 2}}, "structure_before_relaxing_made_from_the_r2scan_host": {"lattice_angstrom": [[11.009, -0.311, -0.228], [-0.307, 11.011, 0.206], [-0.23, 0.211, 10.823]], "positions_angstrom": {"Al1": [6.0, 6.7, 10.81], "Al2": [8.06, 6.81, 1.91], "Al3": [0.37, 4.8, 1.29], "Al4": [4.64, 6.06, 7.25], "Al5": [0.9, 2.07, 6.9], "Al6": [4.63, 9.27, 8.98], "Al7": [7.12, 8.75, 8.77], "Al8": [1.11, 8.43, 4.56], "Al9": [6.62, 0.71, 7.56], "Al10": [6.3, 3.85, 6.67], "Al11": [0.59, 6.85, 8.9], "Al12": [3.4, 9.08, 6.55], "Al13": [-0.31, 6.62, 5.74], "Al14": [2.68, 6.53, 0.57], "Al15": [4.84, 7.39, 2.57], "Al16": [1.22, 1.0, 9.64], "Al17": [4.71, 1.25, 10.15], "Al18": [0.21, 3.63, 4.38], "Al19": [6.1, 2.86, 4.04], "Al20": [9.0, 5.83, 9.9], "Al21": [4.12, 9.52, 1.2], "Al22": [1.09, 2.27, 1.63], "Al23": [0.47, 10.27, 6.88], "Al24": [3.29, 3.5, 5.77], "Al25": [4.14, 1.19, 2.29], "Al26": [9.71, 8.65, 3.17], "Al27": [2.98, 5.96, 4.7], "O28": [5.08, 4.39, 8.02], "O29": [6.64, 10.28, 4.28], "O30": [3.37, 5.22, 1.55], "O31": [9.57, 10.31, 3.63], "O32": [1.33, 3.64, 0.29], "O33": [3.64, 7.84, 1.3], "O34": [0.73, 3.86, 2.71], "O35": [11.27, 4.82, 8.83], "O36": [3.42, 10.2, 7.92], "O37": [9.53, 7.81, 12.54], "O38": [-0.74, 7.38, 10.05], "O39": [7.59, 7.9, 7.38], "O40": [7.44, 3.87, 5.0], "O41": [5.1, 1.23, 8.37], "O42": [0.92, 9.38, 3.14], "O43": [0.21, 7.14, 7.27], "O44": [4.15, 7.03, 4.07], "O45": [3.03, 1.08, 9.53], "O46": [4.92, 1.11, 3.83], "O47": [6.05, 10.01, 8.21], "O48": [10.23, 1.93, 3.92], "O49": [1.41, 6.71, 4.77], "O50": [5.23, 3.67, 2.74], "O51": [3.39, 5.31, 6.29], "O52": [10.36, 1.86, 0.96], "O53": [8.44, 0.55, 7.99], "O54": [6.32, 5.76, 6.58], "O55": [4.77, 2.99, 10.34], "O56": [8.71, 6.09, 5.76], "O57": [4.83, 5.66, 10.19], "O58": [2.82, 4.45, 9.2], "O59": [7.4, 10.8, 1.78], "O60": [1.57, 0.4, 7.8], "O61": [1.4, 3.33, 5.67], "O62": [1.69, 9.21, 6.05], "O63": [8.33, 5.56, 3.1], "O64": [8.27, 5.51, 8.35], "O65": [9.5, 4.51, 11.1], "O66": [4.2, 7.79, 7.51], "O67": [3.07, 4.32, 4.02], "O68": [7.25, 2.01, 3.01], "O69": [2.05, 7.24, 9.79], "O70": [1.07, 2.61, 8.75], "O71": [1.05, 0.82, 2.86], "O72": [1.0, 6.44, 1.28], "O73": [7.39, 2.65, 7.45], "O74": [6.27, 0.85, 5.9], "O75": [1.58, 0.84, 0.61], "O76": [9.24, 2.78, 9.27], "O77": [4.27, 9.83, 5.28], "O78": [5.08, 3.29, 5.51], "O79": [5.79, 8.08, 9.75], "O80": [0.28, 11.6, 5.72], "O81": [7.87, 8.38, 2.93], "O82": [10.21, 4.68, 4.69], "O83": [-0.73, 11.54, 9.81], "O84": [3.08, 2.0, 6.83], "O85": [10.14, 2.19, 6.81], "O86": [8.45, 9.37, 9.63], "O87": [7.81, 2.2, 0.4], "O88": [6.2, 6.7, 1.74], "O89": [7.98, 6.28, 0.12], "O90": [10.38, 7.8, 4.56], "O91": [9.98, 9.68, 7.44], "O92": [5.42, 9.14, 2.36], "O93": [0.95, 9.41, 0.73], "O94": [3.01, 2.53, 2.1], "O95": [3.02, 10.62, 2.09], "O96": [5.51, 1.0, 1.14], "O97": [4.38, 10.29, 10.47], "Si98": [3.69, 4.0, 2.53], "Si99": [7.77, 6.37, 7.09], "Si100": [7.14, 1.33, 1.6], "Si101": [8.93, 2.17, 7.82], "Si102": [6.91, 9.68, 2.84], "Si103": [8.55, 4.94, 4.53], "Si104": [4.4, 4.27, 9.52], "Si105": [9.3, 10.37, 8.72], "Si106": [1.29, 10.52, 1.91], "Si107": [3.41, 0.83, 7.93], "Si108": [1.3, 4.02, 9.49], "Si109": [9.34, 2.64, 0.05], "Si110": [5.34, 10.96, 4.97], "Si111": [10.85, 0.48, 3.82], "Y112": [0.05, 7.91, 0.75]}}, "gap_in_hse06_ev": 5.68, "gap_in_r2scan_ev": 4.56, "levels": [{"charges": "+1/0", "above_valence_edge_in_hse06_ev": 0.67, "below_conduction_edge_in_hse06_ev": 5.02, "above_valence_edge_in_r2scan_ev": -0.09, "notes_on_hse06": ["Here the spin changes on the atoms beside the Y, and hardly on the Y itself."]}, {"charges": "0/−1", "above_valence_edge_in_hse06_ev": 5.52, "below_conduction_edge_in_hse06_ev": 0.17, "above_valence_edge_in_r2scan_ev": 4.63, "notes_on_hse06": ["Here a carrier lies mainly on the film's atoms beyond the defect's first neighbours at charge −1, in a trap that the film has anyway or that the defect made."]}], "vertical_levels": [{"from_charge": "+1", "to_charge": "0", "above_valence_edge_in_hse06_ev": 2.61, "below_conduction_edge_in_hse06_ev": 3.08}], "gained_by_the_glass_itself_in_hse06_ev": 0.03, "gained_by_the_glass_itself_in_r2scan_ev": 0.04, "states_in_hse06": [{"charge": "+1", "unpaired_electrons": 1, "carriers": "on or beside the defect", "lowest_of_the_charges_tried_at_fermi_levels": "below 0.67 eV", "formation_energy_in_r2scan_ev": -1.6, "correction_included_in_hse06_ev": 0.46, "bonds_of_the_added_Y": "O at 2.15, O at 2.18, O at 2.25, O at 2.35, O at 2.49, O at 2.85, O at 2.87, O at 2.87 Å", "atoms_with_most_spin": [{"atom": "O69", "spin": 0.68, "from_the_added_atom_angstrom": 2.9, "bonds": "Al at 1.84, Al at 1.84, Y at 2.87 Å"}, {"atom": "O72", "spin": 0.31, "from_the_added_atom_angstrom": 2.3, "bonds": "Al at 1.76, Al at 1.86, Y at 2.35 Å"}], "other_minima": [{"uncorrected_energy_over_this_in_hse06_ev": 0.72, "unpaired_electrons": 1}], "unpaired_electrons_tried_in_either_method": [1], "starts": {"HSE06": 3, "r²SCAN": 11}, "largest_force_ev_per_angstrom": 0.024, "relaxed_positions_of_atoms_that_moved_over_0.15_angstrom": {"Al1": [5.77, 6.75, 10.82], "Al6": [4.72, 9.54, 9.14], "Al11": [0.36, 6.59, 8.71], "Al13": [-0.31, 6.64, 5.58], "Al14": [2.94, 6.33, 0.44], "Al16": [1.3, 0.81, 9.72], "Al19": [6.14, 2.73, 4.19], "Al20": [8.79, 5.74, 9.83], "Al21": [3.76, 9.55, 1.14], "Al25": [4.34, 1.46, 2.4], "Al26": [9.48, 8.64, 3.18], "O28": [5.15, 4.64, 8.15], "O30": [3.41, 5.24, 1.74], "O33": [3.74, 7.75, 1.09], "O35": [11.22, 4.58, 8.59], "O38": [-0.92, 7.18, 9.79], "O42": [1.01, 9.4, 2.93], "O43": [0.23, 7.09, 7.12], "O46": [5.03, 1.15, 3.98], "O47": [6.17, 10.1, 8.33], "O50": [5.12, 3.37, 2.83], "O53": [8.64, 0.52, 8.18], "O54": [6.3, 5.74, 6.43], "O57": [4.34, 5.83, 10.3], "O58": [2.73, 4.29, 9.05], "O64": [8.13, 5.39, 8.23], "O66": [4.13, 7.72, 7.39], "O69": [1.77, 7.1, 9.78], "O70": [0.93, 2.38, 8.85], "O71": [1.15, 0.89, 2.96], "O72": [1.15, 6.42, 0.95], "O74": [6.46, 0.8, 5.95], "O78": [5.11, 3.27, 5.66], "O81": [7.71, 8.37, 2.9], "O83": [-0.44, 10.79, 10.02], "O86": [8.49, 9.19, 9.61], "O89": [7.76, 6.21, 0.04], "O92": [5.25, 9.16, 2.32], "O93": [1.93, 9.63, 0.69], "O95": [3.2, 10.89, 2.31], "O96": [5.58, 1.2, 1.15], "O97": [4.42, 10.45, 10.61], "Si102": [6.73, 9.68, 2.78], "Si104": [4.27, 4.37, 9.5], "Si105": [9.37, 10.22, 8.74], "Si106": [1.57, 10.72, 2.03], "Si108": [1.22, 3.85, 9.43], "Y112": [0.05, 8.42, 0.41]}}, {"charge": "0", "unpaired_electrons": 0, "lowest_of_the_charges_tried_at_fermi_levels": "above 0.67 eV and below 5.52 eV", "formation_energy_in_r2scan_ev": -1.69, "bonds_of_the_added_Y": "O at 2.14, O at 2.15, O at 2.26, O at 2.33, O at 2.60, O at 2.79, O at 2.84, O at 2.92 Å", "unpaired_electrons_tried_in_either_method": [0], "starts": {"HSE06": 1, "r²SCAN": 9}, "largest_force_ev_per_angstrom": 0.014, "relaxed_positions_of_atoms_that_moved_over_0.15_angstrom": {"Al1": [5.88, 6.66, 10.68], "Al4": [4.62, 6.06, 7.47], "Al8": [1.1, 8.49, 4.41], "Al11": [0.5, 6.68, 8.77], "Al14": [2.52, 6.52, 0.59], "Al16": [1.32, 0.87, 9.71], "Al20": [8.88, 5.71, 9.84], "Al21": [3.71, 9.55, 1.08], "Al25": [4.31, 1.5, 2.32], "Al26": [9.43, 8.63, 3.22], "O28": [4.93, 4.02, 7.84], "O35": [11.31, 4.66, 8.59], "O37": [9.31, 7.93, 12.52], "O38": [-0.88, 7.18, 9.8], "O39": [7.57, 7.78, 7.48], "O42": [1.03, 9.43, 2.95], "O50": [5.1, 3.41, 2.65], "O53": [8.62, 0.51, 8.11], "O54": [6.25, 5.67, 6.7], "O57": [4.92, 5.71, 9.54], "O64": [8.23, 5.3, 8.28], "O69": [1.81, 7.24, 9.81], "O70": [1.01, 2.46, 8.86], "O81": [7.64, 8.34, 2.96], "O83": [-0.44, 10.9, 9.98], "O86": [8.54, 9.24, 9.62], "O88": [6.08, 6.61, 1.61], "O89": [7.86, 6.22, 0.04], "O92": [5.26, 9.16, 2.23], "O93": [1.87, 9.67, 0.67], "O95": [3.19, 10.92, 2.25], "Si102": [6.71, 9.66, 2.76], "Si104": [4.39, 4.14, 9.36], "Si105": [9.39, 10.25, 8.71], "Si106": [1.55, 10.74, 2.01], "Y112": [0.01, 8.42, 0.41]}}, {"charge": "−1", "unpaired_electrons": 1, "carriers": "some trapped elsewhere in the film", "lowest_of_the_charges_tried_at_fermi_levels": "above 5.52 eV", "formation_energy_in_r2scan_ev": 2.94, "correction_included_in_hse06_ev": 0.11, "bonds_of_the_added_Y": "O at 2.17, O at 2.18, O at 2.28, O at 2.29, O at 2.33, O at 2.66, O at 2.76, O at 2.86 Å", "atoms_with_most_spin": [{"atom": "Al8", "spin": 0.62, "from_the_added_atom_angstrom": 4.3, "bonds": "O at 1.80, O at 1.80, O at 1.85 Å"}], "other_minima": [{"uncorrected_energy_over_this_in_hse06_ev": 0.24, "unpaired_electrons": 1}], "unpaired_electrons_tried_in_either_method": [1], "starts": {"HSE06": 3, "r²SCAN": 9}, "largest_force_ev_per_angstrom": 0.011, "relaxed_positions_of_atoms_that_moved_over_0.15_angstrom": {"Al1": [5.81, 6.74, 10.8], "Al6": [4.75, 9.57, 9.19], "Al8": [1.32, 8.38, 4.45], "Al11": [0.46, 6.65, 8.73], "Al13": [-0.3, 6.7, 5.57], "Al16": [1.32, 0.83, 9.68], "Al20": [8.78, 5.71, 9.81], "Al21": [3.67, 9.56, 1.13], "Al25": [4.17, 1.3, 2.41], "Al26": [9.71, 8.75, 2.95], "O31": [9.58, 10.31, 3.78], "O35": [11.35, 4.62, 8.49], "O37": [9.33, 7.72, 12.42], "O38": [-0.92, 7.1, 9.77], "O42": [0.2, 9.66, 2.23], "O43": [0.09, 7.16, 7.15], "O46": [4.98, 1.2, 3.94], "O47": [6.19, 10.09, 8.34], "O53": [8.61, 0.54, 8.16], "O54": [6.31, 5.73, 6.43], "O55": [4.92, 3.09, 10.3], "O56": [8.67, 6.18, 5.64], "O57": [4.58, 5.76, 10.16], "O58": [2.81, 4.21, 9.16], "O63": [8.19, 5.51, 3.05], "O64": [8.14, 5.34, 8.2], "O66": [4.2, 7.68, 7.32], "O69": [1.78, 7.21, 9.77], "O70": [0.98, 2.41, 8.83], "O74": [6.42, 0.8, 5.94], "O75": [1.52, 1.03, 0.6], "O77": [4.26, 9.94, 5.42], "O83": [-0.47, 10.91, 9.97], "O86": [8.52, 9.21, 9.59], "O89": [7.76, 6.2, 0.0], "O90": [10.54, 7.85, 4.28], "O92": [5.24, 9.18, 2.33], "O93": [1.93, 9.74, 0.52], "O95": [2.99, 10.79, 2.35], "O96": [5.49, 1.18, 1.21], "O97": [4.42, 10.46, 10.65], "Si102": [6.75, 9.68, 2.77], "Si106": [1.35, 10.76, 1.84], "Y112": [0.06, 8.36, 0.36]}}], "notes_on_the_results": {"warnings": ["HSE06 often shares a hole between two O in silica, as at five of our six sites of Al there, where spin resonance finds it on one."]}}